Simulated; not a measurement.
{"material": "I4/mcm Hf₂Ge(211) on Pnma Co₂Si(101)", "family": "joints between two conductors", "design": {"substrate": "Co2Si", "film": "Hf2Ge", "fit": 1}, "method": "One abrupt interface between two stoichiometric slabs in vacuum, at 0 K, with the film strained to the substrate. Indices are on the axes of each space group's standard setting. Each crystal was relaxed beforehand in r²SCAN+rVV10 in VASP. The learned potential PET-MAD ranked its faces and endings, and with D3 chose the arrangement, and but for magnetic metals and some other magnets set the film's thinning and inner displacements and each slab's far face, which DFT holds as they are. r²SCAN+rVV10 in our DFT code (PAW, 480 eV, dipole correction) relaxed up to 6 Å on each side of the interface, and the same atoms of each slab alone, for up to three pairs of endings. The values are those of the pair with the highest work of separation less the cost of its two cuts, which is the potential's less what the bare slabs gain in DFT.", "check_against_measurements": {"summary": "The works were compared with published values for 30 pairs. The 6 pairs of solid elements, whose values rest on estimated surface energies, were 0.27 J/m² off (root mean square), but the 24 of a metal on a carbide, nitride or boride, mostly measured as liquid drops and then raised by 28% (the median by which the solid metals' calculated surface energies exceed their liquids' measured surface tensions), were 1.3 J/m² too high on average, and their differences hardly beat predicting none (1.15 against 1.26 J/m²). The work functions of 41 faces, nearly all of elements, were 0.31 eV off, and 0.11 eV too low on average. Works between other compounds, and the distance, are unchecked. About a fifth of the library was added after this comparison: most of its magnets, ordered alloys and semimetals, every crystal of over 24 atoms, and those with Pr, Nd or a noble gas.", "properties": {"work of separation": {"bar": "missed, with an error in a change of 1.18 J/m², against a bar of 0.45 and 1.44 for predicting no change", "least_change_taken_as_resolved": "1.45 J/m²"}, "contact potential": {"bar": "missed, with an error in a change of 0.41 eV, against a bar of 0.30 and 0.82 for predicting no change", "least_change_taken_as_resolved": "0.45 eV"}}}, "warnings": ["Co₂Si is taken to have no magnetic order, and so has no spin here, whether or not r²SCAN would give it a moment.", "Nothing tests how far the two crystals would react in time, or whether this interface could be grown. Other faces, endings or oxygen contents can give very different values."], "substrate": {"formula": "Co2Si", "space_group": "Pnma", "lattice_lengths_A": [4.798, 3.659, 6.982], "face": "(101)", "cells_in_the_ending": 1, "outer_planes_before_relaxing": "Co, Co₂Si at 0.5 Å, Co at 0.9 Å, Si at 1.2 Å", "on_the_relaxed_bare_face": "each element's outermost atom lies at a depth of 0.0 Å for Co and 0.1 Å for Si", "bare_work_function_eV": 4.97}, "film": {"formula": "Hf2Ge", "space_group": "I4/mcm", "lattice_lengths_A": [6.576, 6.576, 5.258], "face": "(211)", "cells_in_the_ending": 1, "outer_planes_before_relaxing": "HfGe, Hf₂ at 0.6 Å, HfGe at 1.2 Å, HfGe at 2.7 Å", "on_the_relaxed_bare_face": "each element's outermost atom lies at a depth of 0.0 Å for Ge and 0.5 Å for Hf", "note": "The lattice lengths are the unstrained crystal's, and the bare levels the strained film's.", "bare_work_function_eV": 4.3}, "fit": "2 cells of Hf₂Ge(211) on 3 of Co₂Si(101), with [11-3] along [1-1-1], in 93.0 Å² and 168 atoms; the film is strained by +4.5% and +0.5% in the plane and −1.3% along its normal", "values": {"work_of_separation_J_per_m2": 4.39, "shortest_distance_across_A": 2.22, "contact_potential_eV": -0.67}, "standard_errors": {}, "definitions": {"work_of_separation_J_per_m2": "The energy to part the interface into two relaxed slabs, with the film still strained.", "shortest_distance_across_A": "The shortest distance between an atom of the substrate and one of the film.", "contact_potential_eV": "The film's work function less the substrate's, on the bare faces that join."}, "search": ["the learned potential PET-MAD, with D3's dispersion, relaxed 48 placings of 3 pairs of endings, and has a work of separation of 4.63 J/m² for this one", "Co₂Si ends, before relaxing and in one cell of its face, in Co, Co₂Si at 0.5 Å, Co at 0.9 Å, Si at 1.2 Å", "Hf₂Ge ends, before relaxing and in one cell of its face, in HfGe, Hf₂ at 0.6 Å, HfGe at 1.2 Å, HfGe at 2.7 Å"], "other_endings": ["in the same DFT with Co₂Si ending in Si, Co at 0.3 Å, Co₂Si at 0.7 Å, Co at 1.2 Å, which ranks 0.19 J/m² behind: contact potential −0.61 eV and work of separation 4.12 J/m², with a bare work function of 4.91 eV for Co₂Si and Ge–Co nearest across (its joined cell's furthest atom, of Co, moved 0.52 Å)", "in the same DFT with Co₂Si ending in Co₂Si, Co at 0.5 Å, Si at 0.8 Å, Si at 1.6 Å, which ranks 0.47 J/m² behind: contact potential −0.42 eV and work of separation 4.11 J/m², with a bare work function of 4.72 eV for Co₂Si and Ge–Co nearest across (its joined cell's furthest atom, of Hf, moved 0.54 Å)"], "bonding": "shortest distance across 2.22 Å (Ge–Co, the film's atom first); contacts within 1.17 times their covalent radii and 0.7 Å of both atoms' shortest: Ge–Co 8.6 per nm² at 2.22–2.59 Å, Hf–Co 19.4 per nm² at 2.31–3.10 Å, Hf–Si 8.6 per nm² at 2.57–3.10 Å", "structure": {"cell_A": [[3.659, 8.472, 0.0], [-10.978, 0.0, 0.0], [0.0, 0.0, 38.4]], "symbols": "Co Si Co Co Co Si Si Co Co Co Si Co Co Si Co Co Co Si Si Co Co Co Si Co Co Si Co Co Co Si Si Co Co Co Si Co Co Si Co Co Co Si Si Co Co Co Si Co Co Si Co Co Co Si Si Co Co Co Si Co Co Si Co Co Co Si Si Co Co Co Si Co Co Si Co Co Co Si Si Co Co Co Si Co Co Si Co Co Co Si Si Co Co Co Si Co Co Si Co Co Co Si Si Co Co Co Si Co Ge Hf Hf Hf Hf Ge Ge Hf Hf Hf Hf Ge Ge Hf Hf Hf Hf Ge Ge Hf Hf Hf Hf Ge Ge Hf Hf Hf Hf Ge Ge Hf Hf Hf Hf Ge Ge Hf Hf Hf Hf Ge Ge Hf Hf Hf Hf Ge Ge Hf Hf Hf Hf Ge Ge Hf Hf Hf Hf Ge", "substrate_atoms": 108, "positions_from_the_learned_potential_A": [[-6.4, 1.48, 7.55], [-4.57, 5.41, 7.75], [-6.4, 6.7, 7.87], [-4.57, 0.11, 7.93], [-6.4, 4.08, 8.11], [-4.57, 2.57, 8.28], [-6.4, 0.01, 9.29], [-4.57, 6.84, 9.6], [-6.4, 2.36, 9.83], [-4.58, 4.2, 9.89], [-6.4, 5.53, 10.03], [-4.57, 0.71, 10.42], [-6.4, 7.47, 11.29], [-4.57, 2.67, 11.6], [-6.4, 3.98, 11.73], [-4.57, 5.8, 11.79], [-6.4, 1.37, 12.08], [-4.57, 8.1, 12.42], [-6.4, 5.81, 13.15], [-4.58, 4.06, 13.5], [-6.4, 8.1, 13.78], [-4.58, 1.48, 13.82], [-6.42, 2.77, 13.98], [-4.57, 6.4, 14.33], [-6.42, 4.73, 15.13], [-4.56, 8.35, 15.55], [-6.46, 1.23, 15.71], [-4.61, 3.1, 15.74], [-6.4, 7.03, 15.94], [-4.56, 5.32, 16.37], [-6.45, 2.96, 17.25], [-4.62, 1.38, 17.31], [-6.41, 5.35, 17.69], [-4.53, 7.12, 17.79], [-6.45, 0.02, 17.77], [-4.61, 3.66, 18.32], [-2.74, 1.48, 7.55], [-0.91, 5.41, 7.75], [-2.74, 6.7, 7.87], [-0.91, 0.11, 7.93], [-2.74, 4.08, 8.11], [-0.91, 2.57, 8.28], [-2.74, 0.01, 9.29], [-0.91, 6.84, 9.6], [-2.74, 2.36, 9.83], [-0.92, 4.2, 9.89], [-2.74, 5.53, 10.03], [-0.91, 0.71, 10.42], [-2.74, 7.47, 11.29], [-0.91, 2.67, 11.6], [-2.74, 3.98, 11.73], [-0.92, 5.8, 11.79], [-2.74, 1.37, 12.08], [-0.91, 8.1, 12.42], [-2.74, 5.8, 13.16], [-0.9, 4.06, 13.51], [-2.75, 8.1, 13.8], [-0.91, 1.45, 13.84], [-2.74, 2.78, 13.95], [-0.91, 6.42, 14.31], [-2.74, 4.71, 15.18], [-0.93, 8.4, 15.44], [-2.74, 1.27, 15.68], [-0.88, 3.06, 15.76], [-2.73, 7.06, 15.99], [-0.93, 5.38, 16.32], [-2.71, 3.02, 17.16], [-0.88, 1.34, 17.54], [-2.65, 5.3, 17.72], [-0.9, 7.32, 17.74], [-2.78, 0.19, 17.77], [-0.75, 3.73, 18.31], [-10.06, 1.48, 7.55], [-8.23, 5.41, 7.75], [0.91, 6.7, 7.87], [-8.23, 0.11, 7.93], [0.91, 4.08, 8.11], [-8.23, 2.57, 8.28], [-10.06, 0.01, 9.29], [2.74, 6.84, 9.6], [0.91, 2.36, 9.83], [-8.23, 4.2, 9.89], [0.92, 5.53, 10.03], [-8.23, 0.71, 10.42], [0.91, 7.47, 11.29], [-8.23, 2.67, 11.6], [0.91, 3.98, 11.73], [-8.23, 5.8, 11.79], [-10.06, 1.37, 12.08], [2.74, 8.1, 12.42], [0.91, 5.8, 13.15], [-8.25, 4.06, 13.5], [0.91, 8.12, 13.78], [-8.24, 1.44, 13.84], [0.92, 2.76, 14.02], [2.74, 6.45, 14.28], [0.93, 4.75, 15.18], [2.75, 8.4, 15.55], [-10.04, 1.18, 15.72], [-8.22, 3.04, 15.7], [0.92, 7.14, 15.98], [-8.24, 5.55, 16.3], [0.92, 2.9, 17.14], [-8.28, 1.37, 17.78], [0.82, 5.48, 17.62], [2.68, 7.26, 17.95], [-6.36, 8.3, 17.7], [-8.35, 3.99, 17.94], [-2.63, 5.04, 30.85], [0.39, 1.32, 30.37], [-3.94, 7.55, 30.11], [0.23, 4.62, 30.03], [-2.22, 2.51, 29.73], [-6.73, 7.03, 29.72], [-9.1, 0.53, 28.23], [-2.63, 5.16, 27.99], [0.36, 2.95, 27.68], [-0.86, 0.06, 27.57], [0.27, 6.35, 27.29], [-2.37, 2.48, 26.96], [-1.1, 4.42, 25.72], [-9.24, 0.55, 25.45], [2.89, 6.84, 25.16], [1.65, 3.94, 25.0], [-0.85, 1.76, 24.71], [0.15, 6.36, 24.44], [-4.06, 8.3, 23.15], [-1.25, 4.46, 22.93], [-9.23, 2.26, 22.6], [-6.79, 7.85, 22.46], [1.66, 5.62, 22.24], [-1.01, 1.8, 21.96], [0.26, 3.79, 20.64], [-4.18, 8.38, 20.27], [-1.09, 6.08, 19.91], [-2.49, 3.12, 19.96], [0.46, 1.3, 19.74], [1.86, 5.65, 19.58], [-8.12, 5.04, 30.85], [-5.1, 1.32, 30.37], [1.55, 7.55, 30.11], [-5.25, 4.62, 30.03], [-7.71, 2.51, 29.73], [-1.24, 7.03, 29.72], [-3.61, 0.53, 28.23], [-8.12, 5.16, 27.99], [-5.13, 2.95, 27.68], [-6.34, 0.06, 27.57], [-5.22, 6.35, 27.29], [-7.86, 2.48, 26.96], [-6.59, 4.42, 25.72], [-3.76, 0.55, 25.45], [-2.6, 6.84, 25.16], [-3.84, 3.94, 25.0], [-6.34, 1.76, 24.71], [-5.34, 6.36, 24.44], [1.43, 8.29, 23.18], [-6.71, 4.42, 22.93], [-3.73, 2.23, 22.65], [-1.29, 7.8, 22.46], [-3.82, 5.66, 22.23], [-6.45, 1.73, 21.96], [-5.17, 3.75, 20.68], [1.44, 8.25, 20.4], [-6.56, 6.33, 19.98], [-7.81, 3.13, 20.02], [-4.91, 1.05, 19.75], [-3.87, 5.71, 19.56]], "relaxed_positions_A": [[-6.4, 1.48, 7.55], [-4.57, 5.41, 7.75], [-6.4, 6.7, 7.87], [-4.57, 0.11, 7.93], [-6.4, 4.08, 8.11], [-4.57, 2.57, 8.28], [-6.4, 0.01, 9.29], [-4.57, 6.84, 9.6], [-6.4, 2.36, 9.83], [-4.58, 4.2, 9.89], [-6.4, 5.53, 10.03], [-4.57, 0.71, 10.42], [-6.4, 7.47, 11.29], [-4.57, 2.67, 11.6], [-6.4, 3.98, 11.73], [-4.57, 5.8, 11.79], [-6.4, 1.37, 12.08], [-4.57, 8.1, 12.42], [-6.4, 5.81, 13.16], [-4.58, 4.08, 13.5], [-6.4, 8.1, 13.8], [-4.58, 1.49, 13.82], [-6.42, 2.78, 13.99], [-4.56, 6.42, 14.35], [-6.42, 4.74, 15.14], [-4.57, 8.38, 15.58], [-6.46, 1.26, 15.72], [-4.61, 3.13, 15.77], [-6.4, 7.02, 15.95], [-4.56, 5.35, 16.4], [-6.45, 2.94, 17.31], [-4.61, 1.39, 17.31], [-6.39, 5.37, 17.74], [-4.53, 7.17, 17.81], [-6.45, 0.07, 17.79], [-4.61, 3.65, 18.36], [-2.74, 1.48, 7.55], [-0.91, 5.41, 7.75], [-2.74, 6.7, 7.87], [-0.91, 0.11, 7.93], [-2.74, 4.08, 8.11], [-0.91, 2.57, 8.28], [-2.74, 0.01, 9.29], [-0.91, 6.84, 9.6], [-2.74, 2.36, 9.83], [-0.92, 4.2, 9.89], [-2.74, 5.53, 10.03], [-0.91, 0.71, 10.42], [-2.74, 7.47, 11.29], [-0.91, 2.67, 11.6], [-2.74, 3.98, 11.73], [-0.92, 5.8, 11.79], [-2.74, 1.37, 12.08], [-0.91, 8.1, 12.42], [-2.75, 5.79, 13.17], [-0.9, 4.07, 13.52], [-2.75, 8.11, 13.81], [-0.9, 1.46, 13.84], [-2.74, 2.79, 13.97], [-0.92, 6.43, 14.32], [-2.75, 4.72, 15.19], [-0.93, 8.41, 15.46], [-2.73, 1.29, 15.68], [-0.9, 3.08, 15.79], [-2.73, 7.07, 16.03], [-0.93, 5.42, 16.34], [-2.72, 3.02, 17.22], [-0.86, 1.33, 17.58], [-2.64, 5.31, 17.74], [-0.91, 7.35, 17.8], [-2.77, 0.21, 17.8], [-0.77, 3.73, 18.35], [-10.06, 1.48, 7.55], [-8.23, 5.41, 7.75], [0.91, 6.7, 7.87], [-8.23, 0.11, 7.93], [0.91, 4.08, 8.11], [-8.23, 2.57, 8.28], [-10.06, 0.01, 9.29], [2.74, 6.84, 9.6], [0.91, 2.36, 9.83], [-8.23, 4.2, 9.89], [0.92, 5.53, 10.03], [-8.23, 0.71, 10.42], [0.91, 7.47, 11.29], [-8.23, 2.67, 11.6], [0.91, 3.98, 11.73], [-8.23, 5.8, 11.79], [-10.06, 1.37, 12.08], [2.74, 8.1, 12.42], [0.91, 5.8, 13.16], [-8.24, 4.07, 13.5], [0.91, 8.13, 13.8], [-8.24, 1.44, 13.85], [0.92, 2.77, 14.03], [2.73, 6.47, 14.29], [0.92, 4.75, 15.19], [2.75, 8.41, 15.56], [-10.05, 1.2, 15.73], [-8.23, 3.07, 15.73], [0.91, 7.16, 16.0], [-8.24, 5.54, 16.33], [0.92, 2.94, 17.19], [-8.31, 1.38, 17.78], [0.82, 5.48, 17.62], [2.67, 7.26, 17.98], [-6.38, 8.28, 17.72], [-8.31, 4.0, 18.0], [-2.6, 5.04, 30.9], [0.42, 1.31, 30.43], [-3.91, 7.55, 30.17], [0.26, 4.61, 30.09], [-2.19, 2.5, 29.78], [-6.7, 7.02, 29.77], [-9.07, 0.52, 28.28], [-2.6, 5.15, 28.05], [0.39, 2.94, 27.73], [-0.83, 0.05, 27.63], [0.29, 6.34, 27.34], [-2.35, 2.48, 27.01], [-1.07, 4.42, 25.77], [-9.22, 0.55, 25.51], [2.91, 6.83, 25.22], [1.68, 3.94, 25.06], [-0.82, 1.75, 24.76], [0.18, 6.36, 24.5], [-4.04, 8.3, 23.22], [-1.22, 4.44, 22.99], [-9.19, 2.24, 22.66], [-6.78, 7.83, 22.53], [1.69, 5.64, 22.28], [-0.97, 1.79, 22.0], [0.3, 3.79, 20.7], [-4.17, 8.38, 20.33], [-1.12, 6.06, 19.99], [-2.48, 3.13, 20.0], [0.49, 1.29, 19.77], [1.8, 5.64, 19.61], [-8.09, 5.04, 30.9], [-5.07, 1.31, 30.43], [1.57, 7.55, 30.17], [-5.23, 4.61, 30.09], [-7.68, 2.5, 29.78], [-1.21, 7.02, 29.77], [-3.58, 0.52, 28.28], [-8.09, 5.15, 28.05], [-5.1, 2.94, 27.73], [-6.32, 0.05, 27.63], [-5.19, 6.34, 27.34], [-7.84, 2.48, 27.01], [-6.56, 4.42, 25.77], [-3.73, 0.55, 25.51], [-2.57, 6.83, 25.22], [-3.81, 3.94, 25.06], [-6.31, 1.75, 24.76], [-5.31, 6.36, 24.5], [1.45, 8.29, 23.24], [-6.69, 4.43, 22.98], [-3.71, 2.21, 22.69], [-1.27, 7.78, 22.51], [-3.77, 5.68, 22.26], [-6.41, 1.73, 21.99], [-5.16, 3.77, 20.74], [1.43, 8.25, 20.43], [-6.6, 6.32, 20.05], [-7.81, 3.14, 20.08], [-4.87, 1.09, 19.76], [-3.9, 5.72, 19.56]], "largest_force_eV_per_A": 0.025}, "notes_on_the_results": {"warnings": ["Co₂Si relaxed to a volume 6% under that of the measured structure from which it started."]}, "run_times": ["structure search with the learned potential PET-MAD and D3 (168 atoms): 576 s on 16 vCPUs (AMD EPYC).", "r²SCAN+rVV10 relaxation of a slab in our DFT code, 7 runs (60 to 168 atoms): 118 to 696 s each on 16 vCPUs (AMD EPYC, Intel Xeon).", "r²SCAN+rVV10 single point of a slab in our DFT code, 3 runs (168 atoms): 297 to 616 s each on 60 vCPUs (Intel Xeon).", "r²SCAN+rVV10 single point of a slab in our DFT code, 4 runs (60 to 108 atoms): 89 to 277 s each on 16 vCPUs (AMD EPYC)."]}